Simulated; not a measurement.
{"formula": "C15H17ClN2", "space_group": "P-1", "property": "effective masses", "method": {"name": "r²SCAN+rVV10 without spin–orbit coupling or phonons, as the bare bands' conductivity masses, averaged over each edge's carriers at 300 K", "program": "The DFT code and BoltzTraP2 26.3.1"}, "notes": ["A carrier's mass is the harmonic mean over directions.", "The distance to the next band is the least at one k-point, among the states within 0.1 eV of the edge.", "A density-of-states mass gives the effective density of states at 300 K, and can lie under the conductivity mass where a band isn't parabolic.", "Values are capped at 50 mₑ. A heavier mass is only rough, and the interpolation's noise can make it far too light.", "Coordinates of k are in the reciprocal axes of the conventional cell.", "The remaining notes are on the crystal's structure and ground state.", "In a crystal of molecules, the gap in r²SCAN+rVV10 was typically 35 to 45% narrower than by G₀W₀ in our tests."], "structure": {"cell": {"a": 7.403, "b": 8.881, "c": 9.925, "alpha": 94.34, "beta": 97.01, "gamma": 104.07}, "sites": [["C", "2i", 0.005, 0.2191, 0.0828], ["C", "2i", -0.003, 0.0474, 0.716], ["C", "2i", 0.0341, 0.8001, 0.7692], ["C", "2i", 0.0488, 0.2041, 0.6942], ["C", "2i", 0.1326, 0.969, 0.7606], ["C", "2i", 0.1356, 0.6834, 0.715], ["C", "2i", 0.1551, 0.2107, 0.3245], ["C", "2i", 0.1566, 0.364, 0.0696], ["C", "2i", 0.2397, 0.2812, 0.7213], ["C", "2i", 0.3225, 0.0155, 0.4029], ["C", "2i", 0.3231, 0.4867, 0.3683], ["C", "2i", 0.3205, 0.0479, 0.7908], ["C", "2i", 0.3271, 0.3373, 0.2989], ["C", "2i", 0.3413, 0.3484, 0.1465], ["C", "2i", 0.3742, 0.2059, 0.7706], ["H", "2i", 0.0549, 0.7359, 0.3439], ["H", "2i", 0.0466, 0.1169, 0.0421], ["H", "2i", 0.059, 0.5631, 0.7214], ["H", "2i", 0.121, 0.4695, 0.11], ["H", "2i", 0.1318, 0.234, 0.4308], ["H", "2i", 0.1518, 0.6964, 0.6084], ["H", "2i", 0.1691, 0.3732, 0.9621], ["H", "2i", 0.2752, 0.7028, 0.7739], ["H", "2i", 0.2815, 0.016, 0.5058], ["H", "2i", 0.2833, 0.4024, 0.7016], ["H", "2i", 0.3409, 0.9007, 0.3712], ["H", "2i", 0.3738, 0.2418, 0.105], ["H", "2i", 0.426, 0.9885, 0.8269], ["H", "2i", 0.458, 0.0998, 0.4076], ["H", "2i", 0.4539, 0.3112, 0.3504], ["H", "2i", 0.4578, 0.4465, 0.1341], ["H", "2i", 0.5215, 0.2681, 0.7892], ["N", "2i", 0.1829, 0.0531, 0.3048], ["N", "2i", 0.3215, 0.6053, 0.4239], ["Cl", "2i", 0.2119, 0.7854, 0.0264]], "relaxed_in": "r²SCAN+rVV10", "starting_structure": "a measured one from the Crystallography Open Database"}, "values": {"electron_mass_mₑ": 12, "electron_masses_by_direction_mₑ": {"at 6° from [101]": 9.0, "at 10° from the normal to the ac plane": 12, "at 18° from [10−1]": 22}, "electron_density_of_states_mass_mₑ": 11, "effective_density_of_conduction_states_at_300_K_per_cm3": 9.4e+20, "conduction_bottom_at": "zone-boundary point k = (0, 0.5, 0)", "distance_to_the_next_conduction_band_eV": 0.02, "hole_mass_mₑ": 9.5, "hole_masses_by_direction_mₑ": {"at 2° from a": 3.5, "at 5° from c": 36, "normal to the ac plane": "over 50"}, "hole_density_of_states_mass_mₑ": 7.9, "effective_density_of_valence_states_at_300_K_per_cm3": 5.6e+20, "valence_top_at": "zone-boundary point k = (0.5, −0.5, 0)", "distance_to_the_next_valence_band_eV": 0.15}, "ground_state": {"method": "r²SCAN+rVV10", "program": "dft", "energy_above_hull_meV_per_atom": 191, "magnetic_order": "none"}, "notes_on_the_results": {"notes": ["The conduction band comes within 0.02 eV of its bottom at the zone-boundary point k = (0.5, −0.5, 0) too.", "Holes, whose edge lies at the zone-boundary point k = (0.5, −0.5, 0): 3.52 mₑ at 2° from a, 36.4 at 5° from c and 220 normal to the ac plane, with a harmonic mean of 9.48. Their density-of-states mass, with all bands and valleys, is 7.89 mₑ. At the edge's own wavevector, the next band lies 0.26 eV lower. Among the states within 0.1 eV of the edge, that vertical distance falls to about 0.15 eV.", "The remaining notes are on the crystal's structure and ground state.", "Its volume ends 5% smaller than in the measured structure from which it began. The calculation leaves out thermal and zero-point expansion."], "on_the_method": {"known_error": "We have no test on crystals of molecules or on bands as narrow as its electrons' and holes', whose masses depend strongly on the functional, and whose real carriers often hop as small polarons."}}, "run_times": {"this_property": ["r²SCAN+rVV10 single point with band energies, 6 runs (70 atoms, 18 k-points): from 19 s (bands at 1 k-point) to 99 s (bands at 320 k-points) on 16 vCPUs, summing to 4.5 min.", "BoltzTraP2, band interpolation and Boltzmann transport (70 atoms, 6 bands, 355 irreducible k-points): 5 s on 4 vCPUs (AMD EPYC).", "Together these used 72 vCPU-minutes."]}}